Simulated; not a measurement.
{"formula": "LaAlO3", "space_group": "R-3c", "property": "relaxed structure and ground state", "method": {"name": "revPBE+D3", "program": "dft", "in_general": "The crystal is relaxed with density functional theory in a plane-wave PAW code, using revPBE+D3, with spin. That is revPBE, a GGA functional, with the D3(BJ) correction for dispersion forces. DFT starts from a learned potential's guess (PET-MAD or PET-OMat) where that lies near the starting structure, and from the starting structure too where the guess goes far. A few collinear magnetic orders are tried wherever a moment survives, and the relaxation keeps the starting symmetry unless such an order lowers it. All this is at 0 K, for perfectly ordered crystals, without zero-point energy, spin–orbit coupling or a Hubbard U."}, "values": {"volume_Å3_per_atom": 10.9, "density_g_per_cm3": 6.52, "formation_energy_eV_per_atom": -3.318, "band_gap_eV": 4.06, "least_direct_gap_eV": 4.1, "magnetic_order": "none"}, "structure": {"cell": {"a": 5.371, "c": 13.091}, "sites": [["La", "6a", 0, 0, 0.25], ["Al", "6b", 0, 0, 0], ["O", "18e", 0.4635, 0, 0.25]], "relaxed_in": "revPBE+D3", "starting_structure": "a measured one from the Crystallography Open Database", "before_relaxation": {"space_group": "R-3c", "cell": {"a": 5.36, "c": 13.086}, "sites": [["La", "6a", 0, 0, 0.25], ["Al", "6b", 0, 0, 0], ["O", "18e", 0.4719, 0, 0.25]]}}, "measured": ["Measured at an unlisted temperature: a = 5.360 Å and c = 13.086 Å (Journal of Physics: Condensed Matter 12, 349, 2000; COD 1521190). The relaxed volume is 0.5% larger. In the measured cell, the relaxed fractional coordinates put every atom within 0.05 Å of its measured place."], "notes_on_the_results": {"notes": ["Relaxed LaAlO₃: space group R-3c, 10 atoms in the primitive cell, 10.90 Å³ per atom, 6.52 g/cm³", "Neighbours: La has 12 O (3 at 2.49, 6 at 2.68 and 3 at 2.88 Å) [LaO₁₂ cuboctahedron]. Al has 6 O at 1.91 Å [AlO₆ octahedron]. O has 2 Al at 1.91 Å (168° apart) and 4 La (1 at 2.49, 2 at 2.68 and 1 at 2.88 Å). The shortest La–Al distance is 3.27 Å, La–La 3.79 Å and Al–Al 3.79 Å.", "Formation energy: −3.318 eV per atom, from double hcp La (space group P6_3/mmc), fcc Al (space group Fm-3m) and O₂ molecules.", "Magnetism: no moments survive from a start with parallel spins.", "Band gap (revPBE+D3): 4.06 eV, indirect, from the zone-boundary point k = (0, 0.5, 1) to Γ. The least direct gap is 4.10 eV, at Γ. Here k is in the reciprocal axes of the conventional cell."]}, "run_times": {"this_calculation": ["revPBE+D3 single point, 2 runs (10 atoms): 3 s (108 k-points, spin-polarised) and 4 s (7×7×7 k-mesh) on 4 vCPUs (AMD EPYC).", "revPBE+D3 relaxation (10 atoms, 108 k-points, 6 steps): 4 s on 4 vCPUs (AMD EPYC).", "revPBE+D3 single point with band energies, 2 runs (10 atoms, 108 k-points): 3 s (bands at 16 k-points) and 4 s (bands at 66 k-points) on 4 vCPUs (AMD EPYC).", "s-dftd3, D3 dispersion energies at several volumes (10 atoms): 2 s on 4 vCPUs (AMD EPYC).", "Together these used 80 vCPU-seconds."]}}